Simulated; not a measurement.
{"formula": "KAuCl4", "space_group": "P2_1/c", "property": "Seebeck coefficient against doping and temperature", "of": {"carriers": "electrons"}, "method": {"name": "Boltzmann equation at a constant relaxation time, on HSE06's bands with spin–orbit coupling, as our own script fitted them to its levels and r²SCAN's", "program": "The DFT code and BoltzTraP2 26.3.1", "known_error": "In our only tests with gaps over 1 eV in r²SCAN, on three oxides and TiCoSb, whose gaps reach 2.2 eV, it fell short of all 14 measured coefficients, typically by a third. Our checks add no k-points between the lines that a note describes, so a value can occasionally be off by several times what they show, above all where many bands cross near an edge, as in a supercell."}, "notes": ["Each mass is that of one parabolic band with as many electrons and the same conductivity or Seebeck coefficient.", "The values without an axis are for grains of all orientations side by side. In so low a symmetry the axes are the conductivity's principal ones, which are found anew at each doping and temperature.", "While one sign of carrier conducts, the coefficient depends on how the relaxation time changes with energy, and not on its length. The second set of values has scattering in proportion to the density of states, which in doped crystals missed measurements by more, nearly always falling short, and sometimes had the wrong sign.", "The highest power factor is sought among the dopings of 10¹⁷ to 10²¹ per cm³ that give the coefficient the carriers' own sign, and leave the Fermi level within 0.5 eV of the gap.", "Doping only moves the Fermi level in the static crystal's bands, which is crude at 10²¹ per cm³. Phonon drag and polarons are left out, and whether the crystal can be so doped or so heated isn't calculated.", "The remaining notes are on the crystal's structure and ground state.", "In our tests on compounds of Rh, Ir, Pd, Pt or Au with oxygen or a halogen, the gap in r²SCAN+rVV10 was typically 30 to 50% narrower than HSE06's, which may itself be too wide."], "structure": {"cell": {"a": 8.537, "b": 6.308, "c": 12.076, "beta": 96.08}, "sites": [["K", "4e", 0.2085, 0.0504, 0.6816], ["Au", "2a", 0, 0, 0], ["Au", "2b", 0.5, 0, 0], ["Cl", "4e", 0.0995, 0.5494, 0.6831], ["Cl", "4e", 0.1334, 0.7035, 0.9512], ["Cl", "4e", 0.3275, 0.2415, 0.4287], ["Cl", "4e", 0.4921, 0.6587, 0.3281]], "relaxed_in": "r²SCAN+rVV10", "starting_structure": "a measured one from the Crystallography Open Database"}, "values": {"net_doping_per_cm3": [1e+18, 1e+19, 1e+20, 1e+21], "seebeck_coefficient_microvolt_per_K": {"300 K": [-524, -332, -175, -51], "600 K": [-650, -452, -262, -90], "900 K": [-698, -500, -304, -115]}, "seebeck_coefficient_with_scattering_by_density_of_states_microvolt_per_K": {"300 K": [-424, -229, -66, -16], "600 K": [-547, -350, -166, -51], "900 K": [-621, -423, -232, -80]}, "seebeck_coefficient_by_axis_microvolt_per_K": {"best conducting": {"300 K": [-522, -329, -173, -59], "600 K": [-654, -457, -267, -103], "900 K": [-707, -508, -313, -126]}, "second": {"300 K": [-533, -340, -181, -40], "600 K": [-646, -449, -256, -70], "900 K": [-686, -488, -291, -95]}, "third": {"300 K": [-516, -324, -167, -54], "600 K": [-645, -448, -258, -94], "900 K": [-698, -500, -304, -119]}}, "conductivity_over_relaxation_time_1e18_per_ohm_m_s": {"300 K": [0.027, 0.27, 2.4, 16], "600 K": [0.019, 0.19, 1.8, 13], "900 K": [0.015, 0.15, 1.4, 11]}, "conductivity_over_relaxation_time_by_axis_1e18_per_ohm_m_s": {"best conducting": {"300 K": [0.037, 0.36, 3.1, 20], "600 K": [0.026, 0.26, 2.4, 19], "900 K": [0.021, 0.21, 2.0, 16]}, "second": {"300 K": [0.028, 0.28, 2.5, 17], "600 K": [0.02, 0.2, 1.9, 13], "900 K": [0.015, 0.15, 1.5, 11]}, "third": {"300 K": [0.017, 0.17, 1.4, 8.7], "600 K": [0.012, 0.11, 1.1, 7.7], "900 K": [0.0088, 0.088, 0.85, 6.6]}}, "fermi_level_above_the_conduction_band_bottom_eV": {"300 K": [-0.08, -0.02, 0.05, 0.18], "600 K": [-0.25, -0.13, -0.01, 0.16], "900 K": [-0.45, -0.27, -0.08, 0.14]}, "conductivity_mass_in_electron_masses": {"300 K": [1.0, 1.1, 1.2, 1.8], "600 K": [1.5, 1.5, 1.5, 2.1], "900 K": [1.9, 1.9, 2.0, 2.5]}, "seebeck_mass_in_electron_masses": {"300 K": [1.3, 1.3, 1.7, 1.7], "600 K": [1.7, 1.7, 1.7, 1.6], "900 K": [1.6, 1.6, 1.6, 1.4]}, "highest_power_factor_over_relaxation_time_1e10_W_per_m_K2_s": {"300 K": 8.5, "600 K": 16, "900 K": 19}, "doping_at_that_power_factor_per_cm3": {"300 K": 3e+20, "600 K": 3e+20, "900 K": 4e+20}, "seebeck_coefficient_at_that_power_factor_microvolt_per_K": {"300 K": -126, "600 K": -171, "900 K": -186}, "gap_of_these_bands_eV": 2.59}, "ground_state": {"method": "r²SCAN+rVV10", "program": "dft", "energy_above_hull_meV_per_atom": 0, "magnetic_order": "none"}, "notes_on_the_results": {"notes": ["The bands are r²SCAN's, corrected by a fit to HSE06's own levels at 35 k-points. Near the edges the fit misses a point that is left out of it by about 2 meV, on average.", "The bands have a gap of 2.59 eV, against a gap of 1.58 eV in r²SCAN with spin–orbit coupling.", "The sums count the calculated bands' states within 1.2 eV of the band edges, with BoltzTraP2's limit on the Fermi function's argument (fd._FD_XMAX) set to 60. For the second set, our script finds the mean squared velocity at each energy in bins of 0.005 meV, on up to eight randomly shifted k-meshes.", "BoltzTraP2 interpolated the bands from 1,116 k-points that symmetry leaves distinct, and misses further points near the edges by about 1 meV. The crystal's lattice planes lie up to 12.0 Å apart, so each k-point near a band edge was put on a line of 16 across the zone, at right angles to those planes. As a check, the sums were repeated with lines of half as many, and with a Fourier series that is smoother from one line to the next, each time with other random shifts. That changes the given tables of Seebeck coefficients and conductivities by 1% or less, with a coefficient's size taken as at least 86 μV/K and at most 500."]}, "run_times": {"this_property": ["r²SCAN single point (24 atoms, 18 k-points): 23 s on 4 vCPUs (AMD EPYC).", "r²SCAN single point (24 atoms, 60 k-points): 12 s on 16 vCPUs (AMD EPYC).", "r²SCAN single point with band energies (24 atoms, 18 k-points, bands at 66 k-points): 20 s on 16 vCPUs (AMD EPYC).", "r²SCAN single point with band energies (24 atoms, 18 k-points, bands at 5 k-points): 23 s on 4 vCPUs (AMD EPYC).", "r²SCAN+SOC single point with band energies, 6 runs (24 atoms, 18 k-points): from 23 s (bands at 5 k-points) to 1.8 min (bands at 55 k-points) on 16 vCPUs (Intel Xeon), summing to 5.7 min.", "Gaussian-process model of a hybrid's correction to the bands, 3 runs: 1 s each on 4 vCPUs (AMD EPYC), summing to 3 s.", "HSE06+SOC single point with band energies, 5 runs (24 atoms, 8 k-points, bands at 6 k-points, light settings): 1.8 to 2.9 min each on 32 vCPUs (Intel Xeon), summing to 12 min.", "r²SCAN+SOC single point with band energies, 15 runs (24 atoms, 18 k-points): from 67 s to 3.6 min (both of those: bands at 68 k-points) on 16 vCPUs (Intel Xeon), summing to 28 min.", "BoltzTraP2, band interpolation and Boltzmann transport, 3 runs (24 atoms, 27 bands): from 18 s to 20 s (both of those: 1,116 irreducible k-points) on 4 vCPUs (Intel Xeon), summing to 57 s.", "Together these used 16 vCPU-hours."]}}